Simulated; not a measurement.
{"formula": "Mn2Pd6B", "space_group": "Fm-3m", "property": "magnetic ground state among collinear orders", "method": {"name": "r²SCAN", "program": "dft", "known_error": "On metals of V to Ni other than oxides and halides in our tests, it told rightly whether a magnet has a net moment or is an antiferromagnet in 82 of 96, made strong magnets' net moments 14% too large on average, and gave moments to 13 of 22 that have no magnetic order. Its competing phases and elements may have used any of our builds. Put on one zero, their energies agreed within 0.13 meV per atom in nine of ten, but about one magnetic run in fifty ended in another state."}, "notes": ["The moments are spins alone, and a site's is that within a sphere whose radius is about 0.4 of its atom's shortest bond.", "The polarisation is averaged over about 0.1 eV.", "Moments that are too large can reverse the polarisation's sign, as they do in iron.", "In our tests r²SCAN made most magnetic metals' net moments too large, a few by over half. A weak moment can be several times too large, and even a large one may not be real."], "caution": "Some of these results are doubtful; see the notes after them.", "structure": {"cell": {"a": 8.015}, "sites": [["Mn", "8c", 0.25, 0.25, 0.25], ["Pd", "24e", 0.2561, 0, 0], ["B", "4a", 0, 0, 0]], "relaxed_in": "r²SCAN", "starting_structure": "a calculated one from the Alexandria database"}, "values": {"magnetic_order": "ferromagnetic", "kind_of_order_is_decided_in_this_method": true, "net_moment_μB_per_formula_unit": 9.38, "magnetisation_T": 0.85, "site_moments_μB": {"Mn": 4.36, "Pd": 0.11}, "spin_polarisation_at_fermi_level_percent": 49, "list_of_orders": [{"order": "parallel spins", "energy_meV_per_magnetic_atom": 0}, {"order": "spins opposed in 1/3 of the Mn–Mn pairs at 4.01 Å", "energy_meV_per_magnetic_atom": 30}, {"order": "spins opposed in 2/3 of the Mn–Mn pairs at 4.01 Å", "energy_meV_per_magnetic_atom": 33}, {"order": "spins opposed in 1/6 of the Mn–Mn pairs at 4.01 Å", "energy_meV_per_magnetic_atom": 34}, {"order": "spins opposed in all of the Mn–Mn pairs at 4.01 Å", "energy_meV_per_magnetic_atom": 92}]}, "ground_state": {"method": "r²SCAN", "program": "dft", "energy_above_hull_meV_per_atom": 0}, "notes_on_the_results": {"notes": ["By their coarse meshes of k-points, the list's energies can be several meV off.", "This is the lowest state found from seven collinear starts. The list's distances and energies, per Mn, are from rougher runs with fewer k-points, on the structure relaxed from parallel spins. With the two compared states relaxed and with the full k-points, the best other state lies 28 meV per Mn higher. The list leaves out further states, from +36 up."]}}